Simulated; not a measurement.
{"formula": "BaCoCm2O5", "space_group": "Immm", "property": "orbital make-up of the electronic states", "method": {"name": "r²SCAN+U (U = 2.3 eV on Co), with Löwdin's projections of the states", "program": "our DFT code", "known_error": "In our tests on eleven compounds of Cr to Ni, VASP's U, which acts on other orbitals than our DFT code's, gave the d states 1 to 9 points more of the valence edge, in one made the lowest empty state another band's, and moved the d states' centre up by up to 0.4 eV and the anion's p down by up to 0.6 in the five where those were compared, while another choice of orbitals often changes a share by 10 to 60% of itself."}, "notes": ["Our DFT code projects the states on free atoms' orbitals, made orthogonal by Löwdin's method, and our own script averages over energy, so counts and shares are approximate.", "A shell's centre is the mean energy of the middle 80% of its filled states, over all its element's atoms, and its marks are the means around their 10% and 90% points. Its count includes its share of the bonds, so a formally empty shell has one too.", "What a shell has below the lowest energy that is counted, as in the 2s bands of N, O and F, is left out, so its count can be short.", "Energies are from the valence-band top, and states are counted down to −12 eV, or −17 for Ba 5p. A shell may have gaps between its marks, so its centre is a mean and needn't be a level. Weight in a distant band can pull a mark far out, and the centre too.", "The U lowers the filled states of the shell that it acts on and raises the empty ones, so these figures depend on its size.", "In reality the 5f states of Cm are much changed by spin–orbit coupling and by correlation, which are left out, so their figures are only a rough guide.", "The shares of the highest filled and the lowest empty state are means over any states that are degenerate with them. Those within 0.3 eV can differ, since a flatter band nearby can outweigh that state.", "The rest of the states lies in shells that aren't named, such as most elements' outer s, or in no orbital, as between the atoms. Most metals' empty p shells aren't projected on, so their neighbours' counts and shares take in part of that weight.", "The empty d shell of Ba is projected on for the shares, and not for the counts.", "The d shells of Ba and Cm are wide enough to take in part of the neighbours' states, so their weight in the filled states can be too high.", "These states are calculated without spin–orbit coupling, which would split Ba 5p.", "The remaining notes are on the crystal's structure and ground state.", "Nearly all the compounds of Cm from which the hull is built are copies of like elements' compounds, so a missing competing phase is likelier than usual.", "In our tests on oxides, the gap in r²SCAN with a U missed measured ones by 0.5 eV on average, and was about as often too wide as too narrow.", "r²SCAN+U can choose the wrong magnetic order, or give one to a crystal that really has none."], "caution": "The crystal's structure or ground state is in some doubt; see the notes after the results.", "structure": {"cell": {"a": 3.808, "b": 5.908, "c": 11.769}, "sites": [["Ba", "2a", 0, 0, 0], ["Co", "2c", 0.5, 0.5, 0], ["Cm", "4j", 0.5, 0, 0.2958], ["O", "2d", 0.5, 0, 0.5], ["O", "8l", 0, 0.2421, 0.3536]], "relaxed_in": "r²SCAN+U (U = 2.3 eV on Co)", "starting_structure": "a guess, made by putting other elements into another crystal's structure, with its cell estimated from like compounds, by learned potentials and a fit to DFT's volumes"}, "values": {"filled_shells": {"Ba 5p": {"electrons_per_atom": 5.9, "centre_eV": -12.41, "lower_mark_eV": -12.6, "upper_mark_eV": -11.9}, "Co 3d": {"electrons_per_atom": 7.2, "centre_eV": -3.01, "lower_mark_eV": -5.4, "upper_mark_eV": -0.5}, "Cm 6d": {"electrons_per_atom": 1.3, "centre_eV": -3.33, "lower_mark_eV": -4.8, "upper_mark_eV": -1.5}, "Cm 5f": {"electrons_per_atom": 7.1, "centre_eV": -1.22, "lower_mark_eV": -2.6, "upper_mark_eV": -0.6}, "O 2p": {"electrons_per_atom": 5.0, "centre_eV": -2.87, "lower_mark_eV": -4.7, "upper_mark_eV": -0.9}}, "shares_within_0.3_eV_of_the_valence_band_top_percent": {"O 2p": 38, "Co 3d": 36, "Cm 5f": 22, "Cm 6d": 2, "Ba 5d": 1, "the rest": 2}, "shares_within_0.3_eV_of_the_conduction_band_bottom_percent": {"Ba 5d": 48, "Cm 6d": 30, "Cm 5f": 10, "O 2p": 8, "Co 3d": 1, "the rest": 3}, "shares_of_the_highest_filled_state_percent": {"Co 3d": 47, "O 2p": 33, "Cm 5f": 16, "Cm 6d": 1, "Ba 5d": 1, "the rest": 2}, "shares_of_the_lowest_empty_state_percent": {"Ba 5d": 54, "Cm 6d": 28, "Cm 5f": 8, "O 2p": 5, "Co 3d": 1, "the rest": 3}}, "ground_state": {"method": "r²SCAN+U", "program": "our DFT code", "energy_above_hull_meV_per_atom": 0, "magnetic_order": "antiferromagnetic"}, "notes_on_the_results": {"notes": ["The highest energy at which Ba 5p holds most of the states is −12.01 eV, and the next band begins 5.30 eV above that.", "The remaining notes are on the crystal's structure and ground state.", "The electrons with a U may settle in several states, and this is the lowest that a search found in this cell."]}, "run_times": {"this_property": ["Our DFT code, r²SCAN+U single point with density of states, 2 runs (18 atoms, 100 k-points, 968-point k-mesh for the density of states, spin-polarised): 1.8 to 2.4 min each on 16 vCPUs (Intel Xeon).", "Of these, the runs added for the analysis of the shells (methods run: r²SCAN+U) used 28 vCPU-minutes.", "Of these, the runs added for the analysis of the band edges (methods run: r²SCAN+U) used 38 vCPU-minutes.", "A calculation may also rest on runs that weren't added for it."]}}